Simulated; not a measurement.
{"formula": "BaCo2Ga5", "space_group": "Immm", "property": "magnetic ground state among collinear orders", "method": {"name": "r²SCAN", "program": "dft", "known_error": "On metals of V to Ni other than oxides and halides in our tests, it told rightly whether a magnet has a net moment or is an antiferromagnet in 82 of 96, made strong magnets' net moments 14% too large on average, and gave moments to 13 of 22 that have no magnetic order. Its competing phases and elements may have used any of our builds. Put on one zero, their energies agreed within 0.13 meV per atom in nine of ten, but about one magnetic run in fifty ended in another state."}, "notes": ["The moments are spins alone, and a site's is that within a sphere whose radius is about 0.4 of its atom's shortest bond.", "r²SCAN puts the magnetic metals Cr, Fe and Co too low in energy beside many of their compounds, so one that has been made can seem unstable, most of all where that element is among its competing phases.", "Plain r²SCAN's moments in the antiferromagnetic metals that we tested were about right where the measured ones are large, but 1 to 2 μB too high where those are about 2 μB or less. Plain r²SCAN also gives moments, small or large, to many metals that have no magnetic order."], "caution": "Some of these results are doubtful; see the notes after them.", "structure": {"cell": {"a": 4.083, "b": 6.877, "c": 10.618}, "sites": [["Ba", "2a", 0, 0, 0], ["Co", "4j", 0.5, 0, 0.2877], ["Ga", "2d", 0.5, 0, 0.5], ["Ga", "8l", 0, 0.1906, 0.3193]], "relaxed_in": "r²SCAN", "starting_structure": "a calculated one from the Alexandria database"}, "values": {"magnetic_order": "antiferromagnetic", "kind_of_order_is_decided_in_this_method": false, "net_moment_μB_per_formula_unit": 0.0, "site_moments_μB": {"Co": [0.38, -0.38]}, "list_of_orders": [{"order": "the ground state's order (spins opposed in 2/3 of the Co–Co pairs at 4.08 Å)", "energy_meV_per_magnetic_atom": -0.6}, {"order": "no moments", "energy_meV_per_magnetic_atom": 0}]}, "ground_state": {"method": "r²SCAN", "program": "dft", "energy_above_hull_meV_per_atom": 74}, "notes_on_the_results": {"notes": ["By their coarse meshes of k-points, the list's energies can be several meV off.", "The magnetic order is undecided, since the lowest states are too close to rank with confidence. The values are for one of them. Spins are opposed in 2/3 of the Co–Co pairs at 4.08 Å and in none at 4.51 Å. The spins form alternating (010) layers, 3.4 Å apart. Only some starts reach its moments, and DFT often gives such a metal moments that the real one lacks, so this one's may not be real.", "This is the lowest state found from 13 collinear starts. The list's distances and energies, per Co, are from rougher runs with fewer k-points, on the structure relaxed from parallel spins. With the full k-points, and relaxed only where that promised a gain, this state lies 0.6 meV per Co below the state without moments. Relaxing this order promised next to no gain, so its structure is the one to which the parallel start relaxed."]}}